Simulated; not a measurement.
{"formula": "TlBiS2", "space_group": "R-3m", "property": "the gap in a hybrid made for molecules, with unscreened exchange at long range", "method": {"name": "a long-range corrected hybrid, starting from the crystal as relaxed in r²SCAN+rVV10", "program": "dft", "settings": {"hybrid": "LC-wPBE"}, "run_in": "LC-ωPBE", "as_run": ["The DFT code calculated the crystal as relaxed in r²SCAN+rVV10, with no atom moved, in LC-ωPBE, which has no exact exchange at short range and 100% at long range, on PBE."], "in_general": "CAM-B3LYP (Yanai et al., 2004) and LC-ωPBE (Vydrov and Scuseria, 2006) lack a crystal's screening. Spin–orbit coupling and zero-point motion are left out. Allowing for those, in our tests CAM-B3LYP's gaps were 1 to 3 eV too wide in semiconductors and main-group oxides, and LC-ωPBE's 4 to 5, reaching 5 and 7 with partly filled d shells. CAM-B3LYP was within about 1 eV in alkali halides and alkaline-earth fluorides. The DFT code gives the levels and the moments. Our own scripts find the band edges, taking levels between the k-mesh's points from a like hybrid of shorter range.", "caveats": ["Spin–orbit coupling, which is left out, may narrow this gap. In our tests on 266 insulators with bismuth, pooled over methods from PBE and r²SCAN to hybrids and G₀W₀, it took 0.45 eV off the gap in the median, and up to 1.7."]}, "notes": ["The DFT code calculated the crystal as relaxed in r²SCAN+rVV10, with no atom moved, in LC-ωPBE, which has no exact exchange at short range and 100% at long range, on PBE."], "values": {"band_gap_by_LC-ωPBE_in_eV": 4.72}, "structure": {"cell": {"a": 4.095, "c": 22.098}, "sites": [["Tl", "3a", 0, 0, 0], ["Bi", "3b", 0, 0, 0.5], ["S", "6c", 0, 0, 0.2376]], "relaxed_in": "r²SCAN+rVV10", "starting_structure": "a measured one from the Crystallography Open Database"}, "notes_on_the_results": {"notes": ["Band gap (LC-ωPBE): 4.72 eV, direct, at Γ. Spin–orbit coupling, which is left out, may narrow this gap. In our tests on 266 insulators with bismuth, pooled over methods from PBE and r²SCAN to hybrids and G₀W₀, it took 0.45 eV off the gap in the median, and up to 1.7. r²SCAN+rVV10's own gap is 0.60 eV, and direct."]}, "run_times": {"this_calculation": ["LC-ωPBE single point (4 atoms, 196 k-points): 28 s on 16 vCPUs (Intel Xeon).", "The DFT code, double-range-separated hybrid single point with band energies (4 atoms, 196 k-points, bands at 1 k-point): 32 s on 16 vCPUs (Intel Xeon).", "Together these used 16 vCPU-minutes."]}}